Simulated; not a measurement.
{"formula": "AlSiSe3", "space_group": "P-31m", "property": "effective masses", "method": {"name": "r²SCAN+rVV10 without spin–orbit coupling or phonons, as the bare bands' conductivity masses, averaged over each edge's carriers at 300 K", "program": "The DFT code and BoltzTraP2 26.3.1", "known_error": "In our tests against HSE06 with spin–orbit coupling, r²SCAN's mean masses were 8% off for the electrons of 12 semiconductors and 13% off for the holes of nine, which were mostly too light."}, "notes": ["A carrier's mass is the harmonic mean over directions.", "The distance to the next band is the least at one k-point, among the states within 0.1 eV of the edge.", "Coordinates of k are in the reciprocal axes of the conventional cell.", "The remaining notes are on the crystal's structure and ground state.", "The gap in r²SCAN+rVV10 is typically 20 to 30% too narrow, by our tests."], "structure": {"cell": {"a": 6.278, "c": 6.681}, "sites": [["Al", "2c", "1/3", "2/3", 0], ["Si", "2e", 0, 0, 0.1672], ["Se", "6k", 0.3541, 0, 0.2447]], "relaxed_in": "r²SCAN+rVV10", "starting_structure": "a calculated one, made by putting other elements into a structure from the Materials Project or the Crystallography Open Database and relaxing it with the learned potential PET-OMat"}, "values": {"electron_mass_mₑ": 0.19, "electron_masses_by_direction_mₑ": {"in the ab plane": 0.16, "along c": 0.29}, "electron_density_of_states_mass_mₑ": 0.19, "effective_density_of_conduction_states_at_300_K_per_cm3": 2.1e+18, "conduction_bottom_at": "Γ", "distance_to_the_next_conduction_band_eV": 0.49, "hole_mass_mₑ": 1.2, "hole_masses_by_direction_mₑ": {"in the ab plane": 1.6, "along c": 0.76}, "hole_density_of_states_mass_mₑ": 5.1, "effective_density_of_valence_states_at_300_K_per_cm3": 2.9e+20, "valence_top_at": "near k = (0.31, 0.17, 0.12)", "distance_to_the_next_valence_band_eV": 0.21}, "ground_state": {"method": "r²SCAN+rVV10", "program": "dft", "energy_above_hull_meV_per_atom": 1, "magnetic_order": "none"}, "run_times": {"this_property": ["r²SCAN+rVV10 single point with band energies, 3 runs (10 atoms, 4×4×4 k-mesh): from 7 s (bands at 1 k-point) to 13 s (bands at 40 k-points) on 4 vCPUs (AMD EPYC), summing to 32 s.", "r²SCAN+rVV10 single point with band energies, 4 runs (10 atoms, 4×4×4 k-mesh): from 10 s to 14 s (both of those: bands at 320 k-points) on 16 vCPUs (AMD EPYC), summing to 48 s.", "BoltzTraP2, band interpolation and Boltzmann transport (10 atoms, 5 bands, 538 irreducible k-points): 22 s on 4 vCPUs (AMD EPYC).", "Together these used 16 vCPU-minutes."]}}